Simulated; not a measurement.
{"formula": "NiPdPuO6", "space_group": "P-31c", "property": "orbital make-up of the electronic states", "method": {"name": "r²SCAN+U (U = 2.4 eV on Ni and 1 eV on Pu), with Löwdin's projections of the states", "program": "dft", "known_error": "We haven't tested it with a U on an f shell, and without a U another choice of orbitals often changes a share by 10 to 60% of itself, and typically moves a centre by 0.1 eV, or by 0.3 for an early metal's d and 0.7 for a metal's p."}, "notes": ["The DFT code projects the states on free atoms' orbitals, made orthogonal by Löwdin's method, and our own script averages over energy, so counts and shares are approximate.", "A shell's centre is the mean energy of the middle 80% of its filled states, over all its element's atoms, and its marks are the means around their 10% and 90% points. Its count includes its share of the bonds, so a formally empty shell has one too.", "What a shell has below the lowest energy that is counted, as in the 2s bands of N, O and F, is left out, so its count can be short.", "Energies are from the valence-band top, and states are counted down to −12 eV. A shell may have gaps between its marks, so its centre is a mean and needn't be a level. Weight in a distant band can pull a mark far out, and the centre too.", "The U lowers the filled states of the shell that it acts on and raises the empty ones, so these figures depend on its size.", "In reality the 5f states of Pu are much changed by spin–orbit coupling and by correlation, which are left out, so their figures are only a rough guide.", "The shares of the highest filled and the lowest empty state are means over any states that are degenerate with them. Those within 0.3 eV can differ, since a flatter band nearby can outweigh that state.", "The rest of the states lies in shells that aren't named, such as most elements' outer s, or in no orbital, as between the atoms. Most metals' empty p shells aren't projected on, so their neighbours' counts and shares take in part of that weight.", "The d shell of Pu is wide enough to take in part of the neighbours' states, so its weight in the filled states can be too high.", "The remaining notes are on the crystal's structure and ground state.", "In our tests on oxides, the gap in r²SCAN with a U missed measured ones by 0.5 eV on average, and was about as often too wide as too narrow.", "With spin–orbit coupling a gap in r²SCAN+U is usually too narrow, so it needn't be nearer the real one than the gap without.", "r²SCAN+U can choose the wrong magnetic order, or give one to a crystal that really has none."], "caution": "The crystal's structure or ground state is in some doubt; see the notes after the results.", "values": {"filled_shells": {"Ni 3d": {"electrons_per_atom": 8.1, "centre_eV": -3.16, "lower_mark_eV": -5.6, "upper_mark_eV": -1.4}, "Pd 4d": {"electrons_per_atom": 7.9, "centre_eV": -4.38, "lower_mark_eV": -6.4, "upper_mark_eV": -1.2}, "Pu 6d": {"electrons_per_atom": 1.5, "centre_eV": -4.32, "lower_mark_eV": -6.3, "upper_mark_eV": -1.8}, "Pu 5f": {"electrons_per_atom": 4.7, "centre_eV": -2.01, "lower_mark_eV": -4.2, "upper_mark_eV": -0.5}, "O 2p": {"electrons_per_atom": 4.7, "centre_eV": -3.18, "lower_mark_eV": -5.9, "upper_mark_eV": -0.9}}, "shares_within_0.3_eV_of_the_valence_band_top_percent": {"O 2p": 50, "Pu 5f": 34, "Pd 4d": 7, "Ni 3d": 6, "Pu 6d": 1, "the rest": 3}, "shares_within_0.3_eV_of_the_conduction_band_bottom_percent": {"Pu 5f": 65, "O 2p": 22, "Pd 4d": 9, "the rest": 3}, "shares_of_the_highest_filled_state_percent": {"O 2p": 55, "Pu 5f": 29, "Ni 3d": 8, "Pd 4d": 5, "Pu 6d": 1, "the rest": 3}, "shares_of_the_lowest_empty_state_percent": {"Pu 5f": 55, "O 2p": 26, "Pd 4d": 16, "Pu 6d": 1, "the rest": 2}, "other_spins_edge_below_the_valence_band_top_eV": 0.56, "other_spins_edge_above_the_conduction_band_bottom_eV": 0.43, "top_and_bottom_have_opposite_spins": false}, "structure": {"cell": {"a": 5.177, "c": 8.922}, "sites": [["Ni", "2b", 0, 0, 0], ["Pd", "2c", "1/3", "2/3", 0.25], ["Pu", "2d", "2/3", "1/3", 0.25], ["O", "12i", -0.0095, 0.332, 0.627]], "relaxed_in": "r²SCAN+U (U = 2.4 eV on Ni and 1 eV on Pu)", "starting_structure": "a calculated one from the Alexandria database"}, "ground_state": {"method": "r²SCAN+U", "program": "dft", "energy_above_hull_meV_per_atom": 162, "magnetic_order": "ferromagnetic"}, "notes_on_the_results": {"notes": ["The remaining notes are on the crystal's structure and ground state.", "The ground state's moments on plutonium are the spins alone, without the orbital moments that spin–orbit coupling brings. The real moments on plutonium, and their order, may be quite different, or they may vanish.", "The electrons with a U may settle in several states, and this is the lowest that a search found in this cell."]}, "run_times": {"this_property": ["r²SCAN+U single point with density of states (18 atoms, 196 k-points, 1,183-point k-mesh for the density of states, spin-polarised): 84 s on 16 vCPUs (Intel Xeon)."]}}